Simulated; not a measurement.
{"formula": "NaCa2MnBr8", "space_group": "P2/m", "property": "magnetic ground state among collinear orders", "method": {"name": "r²SCAN+U+rVV10 (U = 1.7 eV on Mn)", "program": "dft", "known_error": "On oxides and halides with a U in our tests, it told rightly whether a magnet has a net moment or is an antiferromagnet in 158 of 184, missed measured ordered moments by 0.3 μB on average, and gave an order to 10 of 11 that really have none. Its competing phases and elements may have used any of our builds. Put on one zero, their energies agreed within 0.13 meV per atom in nine of ten, but about one magnetic run in fifty ended in another state."}, "notes": ["The moments are spins alone, and a site's is that within a sphere whose radius is about 0.4 of its atom's shortest bond.", "A label such as Br3 counts that element's sites, in the structure's order.", "In our tests on five chlorides and bromides, the gap in r²SCAN with a U was up to 1.5 eV too narrow."], "caution": "Some of these results are doubtful; see the notes after them.", "values": {"magnetic_order": "antiferromagnetic", "kind_of_order_is_decided_in_this_method": false, "net_moment_μB_per_formula_unit": 0.0, "site_moments_μB": {"Mn": [4.05, -4.05], "Br3": [0.07, -0.07]}, "list_of_orders": [{"order": "the ground state's order (spins opposed in none of the Mn–Mn pairs at 6.29 Å, all at 6.89 Å and none at 8.29 Å)", "energy_meV_per_magnetic_atom": -0.7}, {"order": "spins opposed in none of the Mn–Mn pairs at 6.29 Å, all at 6.89 Å and all at 8.29 Å", "energy_meV_per_magnetic_atom": -0.2}, {"order": "spins opposed in all of the Mn–Mn pairs at 6.29 Å, all at 6.89 Å and none at 8.29 Å", "energy_meV_per_magnetic_atom": 0.0}, {"order": "parallel spins", "energy_meV_per_magnetic_atom": 0}]}, "structure": {"cell": {"a": 6.29, "b": 8.291, "c": 6.89, "beta": 91.66}, "sites": [["Na", "1a", 0, 0, 0], ["Ca", "2l", 0.5, 0.2563, 0.5], ["Mn", "1b", 0, 0.5, 0], ["Br", "2m", 0.2724, 0, 0.6711], ["Br", "2n", 0.2395, 0.5, 0.6631], ["Br", "4o", 0.236, 0.2835, 0.1387]], "relaxed_in": "r²SCAN+U+rVV10 (U = 1.7 eV on Mn)", "starting_structure": "a calculated one from the Alexandria database"}, "ground_state": {"method": "r²SCAN+U+rVV10", "program": "dft", "energy_above_hull_meV_per_atom": 71}, "notes_on_the_results": {"notes": ["By their coarse meshes of k-points, the list's energies can be several meV off.", "The lowest orders that were compared lie within 1 meV per magnetic atom of each other, so in this method the crystal would order only below about 10 K, if at all, unless other pairs of spins couple more strongly.", "The magnetic order is undecided, since the lowest states are too close to rank with confidence. One of them has a net moment of 4.0 μB per formula unit, and the values are for another. Spins are parallel out to 6.29 Å, and opposed in all of the Mn–Mn pairs at 6.89 Å and in none at 8.29 Å. The spins form alternating (001) layers, 6.9 Å apart. With its spins parallel, the net moment is 4.00 μB per formula unit, which counts the spin outside the spheres too.", "This is the lowest state found from eight collinear starts. The list's distances and energies, per Mn, are from rougher runs with fewer k-points, on the structure relaxed from parallel spins. With the full k-points, and relaxed only where that promised a gain, this state lies 0.9 meV per Mn below parallel spins. Relaxing this order promised next to no gain, so its structure is the one to which the parallel start relaxed. The gap depends on the order: in r²SCAN+U+rVV10 and on the same k-points, another state, with a net moment of 4.0 μB per formula unit, has a gap that is 0.10 eV narrower. The list leaves out further states, from +0.1 up.", "The electrons with a U may settle in several states, and this is the lowest that a search found in this cell."]}}